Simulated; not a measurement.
{"formula": "C12H10Cl2N6S2Zn", "space_group": "C2/c", "property": "refractive index and optical absorption", "method": {"name": "r²SCAN+rVV10 by independent particles, moved to HSE06's gap, without excitons, local fields, phonons or spin–orbit coupling", "program": "dft", "known_error": "In our tests on three crystals of molecules or rare-gas atoms the refractive index was 6 to 9% too high, partly because their relaxed cells are denser than the measured ones."}, "notes": ["Local fields, which are strong in a molecule or a molecular ion, would lower the index most along its bonds, and can halve the birefringence.", "The onsets rest on HSE06's gap, which is too narrow in such crystals, and leave out excitons, which lower a real edge and so take back much of that error, or reverse it. In our two tests, that gap lay 0.3 and 0.4 eV above the measured edge of absorption.", "Coordinates of k are in the reciprocal axes of the conventional cell.", "The remaining notes are on the crystal's structure and ground state.", "In a crystal of molecules, the gap in r²SCAN+rVV10 was typically 35 to 45% narrower than by G₀W₀ in our tests."], "values": {"refractive_index_at_long_wavelengths": 1.94, "electronic_permittivity": 3.75, "refractive_index_at_589_nm": 2.04, "refractive_index_at_589_nm_by_polarisation": {"along b": 1.9, "at 26° from a": 1.9, "at 38° from c": 2.29}, "birefringence_at_long_wavelengths": 0.328, "birefringence_at_589_nm": 0.391, "abbe_number": 11, "onset_of_direct_absorption_at_1_per_μm_eV": 3.19, "onset_above_band_gap_eV": 0.36, "onset_of_direct_absorption_at_10_per_μm_eV": 3.24, "direct_absorption_at_589_nm_per_μm": 0, "efficiency_of_an_ideal_solar_cell_0.5_μm_thick_by_direct_absorption_percent": 2.5}, "structure": {"cell": {"a": 27.252, "b": 4.584, "c": 12.326, "beta": 102.48}, "sites": [["Zn", "4e", 0, 0.0673, 0.25], ["C", "8f", 0.097, 0.0275, 0.1968], ["C", "8f", 0.0979, 0.2046, 0.1077], ["C", "8f", 0.1373, 0.0484, 0.2903], ["C", "8f", 0.1377, 0.4053, 0.1096], ["C", "8f", 0.1779, 0.2494, 0.2908], ["C", "8f", 0.1776, 0.4318, 0.1984], ["N", "8f", 0.0563, 0.1638, 0.7013], ["N", "8f", 0.1426, 0.1099, 0.8833], ["N", "8f", 0.213, 0.2375, 0.386], ["H", "8f", 0.0414, 0.2561, 0.6259], ["H", "8f", 0.067, 0.3271, 0.758], ["H", "8f", 0.0679, 0.1921, 0.0342], ["H", "8f", 0.1355, 0.4592, 0.5367], ["H", "8f", 0.2079, 0.4148, 0.6982], ["S", "8f", 0.1947, 0.0067, 0.9633], ["Cl", "8f", 0.0348, 0.3418, 0.3966]], "relaxed_in": "r²SCAN+rVV10", "starting_structure": "a measured one from the Crystallography Open Database"}, "ground_state": {"method": "r²SCAN+rVV10", "program": "dft", "energy_above_hull_meV_per_atom": 234, "magnetic_order": "none"}, "notes_on_the_results": {"notes": ["Every transition is moved up by 0.71 eV, which makes the least direct gap 3.19 eV, as in HSE06. The band gap in HSE06 is 2.83 eV, and without phonons nothing is absorbed between the two.", "The transition across r²SCAN+rVV10's least direct gap, at a point near k = (1, 0.39, 0), is weak: its Kane energy 2|p|²/m is 0.22 eV, as a mean over polarisations. The first transition at that point whose mean Kane energy is 1 eV or more lies 0.94 eV higher. But absorption is strong just above that gap, so the transition across the least direct gap doesn't describe the edge.", "The polarisations' onsets lie close together: their spread, from where one reaches 1 per μm to where all do, is 0.07 eV.", "Up to 10 eV, the mean ε₂, smoothed by 0.1 eV, has peaks of 2.0 at 3.5 eV, 4.6 at 4.1 eV, 3.7 at 4.5 eV and 3.5 at 5.7 eV.", "Sunlight (AM1.5G) offers 2.9 mA/cm² above the band gap of 2.83 eV, of which a film 500 nm thick on a mirror, with no reflection at its front, absorbs 1.1 by direct transitions. With only the radiative loss of a perfect absorber with that gap, a film's efficiency would be 2.5%. With so indirect a gap a real film also absorbs with a phonon's help, as silicon does, and could be far more efficient."]}, "run_times": {"this_property": ["HSE06 single point with band energies (66 atoms, 15 k-points, bands at 8 k-points): 65 s on 32 vCPUs (Intel Xeon).", "r²SCAN+rVV10 single point with independent-particle optics (66 atoms, 24 k-points, 12-point k-mesh for the optics, 298 bands, k·p interpolation between the k-points): 33 s on 16 vCPUs (AMD EPYC).", "r²SCAN+rVV10 single point with independent-particle optics (66 atoms, 24 k-points, 1 k-point for the optics, 88 empty bands): 41 s on 16 vCPUs (Intel Xeon).", "Together these used 54 vCPU-minutes."]}}